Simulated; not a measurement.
{"formula": "AgZn4", "space_group": "Immm", "property": "relaxed structure and formation energy", "method": {"name": "r²SCAN", "program": "dft", "known_error": "On alloys and other crystals with few anions or none in our tests, it missed measured formation enthalpies by 0.05 eV per atom and volumes by 1.5% on average. Its competing phases and elements may have used one too. Put on one zero, their energies agreed within 0.13 meV per atom in nine of ten, but about one magnetic run in fifty ended in another state."}, "notes": ["A learned potential took the relaxation's first steps, and DFT finished it. No distortion of lower symmetry was looked for, except any that an order of spins or orbitals brings, so the crystal may be unstable against one.", "The hull is built from a list of measured and predicted phases of these elements, in the same method. Most of those were relaxed by a learned potential and then loosely by DFT, which in a few left the potential's cell as it was.", "In our tests the cohesive energies of 22 transition metals missed by 0.4 eV per atom on average, and a compound carries its elements' errors in proportion.", "The states at the Fermi level are averaged over about 0.1 eV.", "A label such as Zn1 counts that element's sites, in the structure's order.", "The formation energy is relative to fcc Ag and hcp Zn.", "Our list of phases has no other structure of this formula, so none was compared."], "structure": {"cell": {"a": 2.922, "b": 3.766, "c": 13.466}, "sites": [["Ag", "2a", 0, 0, 0], ["Zn", "4i", 0, 0, 0.2018], ["Zn", "4i", 0, 0, 0.3961]], "relaxed_in": "r²SCAN", "before_relaxation": {"source": "a calculated one from the Alexandria database", "space_group": "Immm", "cell": {"a": 2.914, "b": 3.935, "c": 13.561}, "sites": [["Ag", "2a", 0, 0, 0], ["Zn", "4i", 0, 0, 0.2021], ["Zn", "4i", 0, 0, 0.3968]]}}, "values": {"formation_energy_eV_per_atom": 0.004, "energy_above_hull_meV_per_atom": 39, "cohesive_energy_eV_per_atom": 1.75, "band_gap_eV": 0.0, "states_at_fermi_level_per_eV_per_atom": 0.25, "unenhanced_sommerfeld_coefficient_mJ_per_K2_per_mol_of_atoms": 0.58, "density_g_per_cm3": 8.28, "volume_Å3_per_atom": 14.82, "magnetic_order": "none", "dimensions_of_bonding": 3, "is_polar": false, "nearest_neighbours_Å": {"Zn–Zn": 2.62, "Ag–Zn": 2.72}, "neighbours": {"Ag": "10 Zn (2 at 2.72 and 8 at 2.76 Å) and 2 Ag at 2.92 Å [cuboctahedron]", "Zn1": "11 Zn at 2.62 to 2.92 Å and 1 Ag at 2.72 Å [cuboctahedron]", "Zn2": "8 Zn at 2.62 to 2.92 Å and 4 Ag at 2.76 Å [cuboctahedron]"}, "lowest_mixture_of_other_formulas": [{"formula": "AgZn5", "space_group": "P-62m", "share_of_atoms": 0.8, "formation_energy_eV_per_atom": -0.032, "structure_is_from": "OQMD"}, {"formula": "AgZn2", "space_group": "Fd-3m", "share_of_atoms": 0.2, "formation_energy_eV_per_atom": -0.048, "structure_is_by_analogy": true}], "energy_above_that_mixture_meV_per_atom": 39}, "notes_on_the_results": {"notes": ["The relaxed crystal is itself among the listed phases, one from Alexandria.", "No lower state came from starting with parallel spins."]}, "run_times": {"relaxation_and_ground_state": ["The learned potential PET-MAD, first guess at the structure, which DFT may not use (5 atoms): 15 s on 4 vCPUs (AMD EPYC).", "r²SCAN single point, 5 runs (5 atoms): from 7 s (120 k-points, spin-polarised) to 13 s (1,280 k-points) on 4 vCPUs (AMD EPYC), summing to 47 s.", "r²SCAN relaxation (5 atoms, 560 k-points, 6 steps): 15 s on 4 vCPUs (AMD EPYC).", "r²SCAN relaxation (5 atoms, 1,280 k-points, 8 steps): 17 s on 16 vCPUs (AMD EPYC).", "r²SCAN single point with band energies (5 atoms, 640 k-points, bands at 535 k-points): 10 s on 16 vCPUs (AMD EPYC).", "Together these used 12 vCPU-minutes."]}}